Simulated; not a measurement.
{"formula": "AcSbF8", "space_group": "P2_1/m", "property": "band gap", "method": {"name": "HSE06, without phonons or spin–orbit coupling, but for the values that name the coupling", "program": "dft"}, "notes": ["The change that spin–orbit coupling makes to the gap is from HSE06 made self-consistent with it.", "Coordinates of k are in the reciprocal axes of the conventional cell."], "values": {"band_gap_eV": 6.18, "gap_type": "direct", "valence_top_at": "Γ", "conduction_bottom_at": "Γ", "least_direct_gap_eV": 6.18, "band_gap_with_spin_orbit_eV": 6.07, "least_direct_gap_with_spin_orbit_eV": 6.07}, "structure": {"cell": {"a": 6.494, "b": 7.019, "c": 7.487, "beta": 105.45}, "sites": [["Ac", "2e", 0.0856, 0.25, 0.4087], ["Sb", "2e", 0.6937, 0.25, 0.8067], ["F", "2e", 0.4599, 0.25, 0.905], ["F", "2e", 0.5139, 0.25, 0.5611], ["F", "2e", 0.8813, 0.25, 0.0515], ["F", "2e", 0.9436, 0.25, 0.7192], ["F", "4f", 0.1984, 0.5232, 0.6053], ["F", "4f", 0.286, 0.0205, 0.2016]], "relaxed_in": "r²SCAN", "starting_structure": "a guess, made by putting other elements into another crystal's structure, and relaxing or resizing it with learned potentials"}, "ground_state": {"method": "r²SCAN", "program": "dft", "energy_above_hull_meV_per_atom": 0, "band_gap_eV": 4.87, "band_gap_with_spin_orbit_eV": 4.77, "magnetic_order": "none"}, "notes_on_the_results": {"notes": ["The valence bands are as high at the zone-boundary point k = (0.5, 0, 0), to within 0.01 eV."], "on_the_method": {"known_error": "In our tests on 19 halides to which it gave over 6 eV, HSE06 was 2 eV narrower than the measured gap on average."}}, "run_times": {"this_property": ["HSE06 single point with band energies (20 atoms, 3×3×3 k-mesh, bands at 8 k-points): 24 s on 32 vCPUs (Intel Xeon).", "HSE06 single point with band energies (20 atoms, 12 k-points, bands at 1 k-point): 10 s on 16 vCPUs (AMD EPYC).", "HSE06+SOC single point with band energies (20 atoms, 12 k-points, bands at 1 k-point): 11 min on 32 vCPUs (Intel Xeon).", "Together these used 6.1 vCPU-hours."]}}